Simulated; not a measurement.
{"formula": "Sr6Te3SeS2", "space_group": "C2/m", "property": "Seebeck coefficient against doping and temperature", "of": {"carriers": "holes"}, "method": {"name": "Boltzmann equation at a constant relaxation time, on HSE06's bands with spin–orbit coupling, as our own script fitted them to its levels and r²SCAN's", "program": "The DFT code and BoltzTraP2 26.3.1", "known_error": "In our only tests with gaps over 1 eV in r²SCAN, on three oxides and TiCoSb, whose gaps reach 2.2 eV, it fell short of all 14 measured coefficients, typically by a third."}, "notes": ["BoltzTraP2 interpolated the bands from 443 k-points that symmetry leaves distinct, and misses further points near the edges by about 3 meV.", "Each mass is that of one parabolic band with as many holes and the same conductivity or Seebeck coefficient.", "The values without an axis are for grains of all orientations side by side. In so low a symmetry the axes are the conductivity's principal ones, which are found anew at each doping and temperature.", "While one sign of carrier conducts, the coefficient depends on how the relaxation time changes with energy, and not on its length. The second set of values has scattering in proportion to the density of states, which in doped crystals missed measurements by more, nearly always falling short, and sometimes had the wrong sign.", "Doping only moves the Fermi level in the static crystal's bands, which is crude at 10²¹ per cm³. Phonon drag and polarons are left out, and whether the crystal can be so doped or so heated isn't calculated.", "The remaining notes are on the crystal's structure and ground state.", "The gap in r²SCAN+rVV10 is typically 20 to 30% too narrow, by our tests.", "With spin–orbit coupling a gap in r²SCAN+rVV10 is usually too narrow, so it needn't be nearer the real one than the gap without."], "values": {"net_doping_per_cm3": [1e+18, 1e+19, 1e+20, 1e+21], "seebeck_coefficient_microvolt_per_K": {"300 K": [402, 213, 77, 33], "600 K": [509, 315, 148, 63], "900 K": [584, 388, 208, 90]}, "seebeck_coefficient_with_scattering_by_density_of_states_microvolt_per_K": {"300 K": [337, 153, 26, 10], "600 K": [432, 238, 71, 13], "900 K": [494, 298, 117, 19]}, "seebeck_coefficient_by_axis_microvolt_per_K": {"best conducting": {"300 K": [401, 212, 77, 34], "600 K": [510, 315, 150, 65], "900 K": [586, 390, 211, 92]}, "second": {"300 K": [401, 212, 77, 34], "600 K": [510, 315, 150, 66], "900 K": [586, 390, 211, 93]}, "third": {"300 K": [404, 216, 78, 23], "600 K": [507, 312, 140, 45], "900 K": [571, 374, 191, 66]}}, "conductivity_over_relaxation_time_1e18_per_ohm_m_s": {"300 K": [0.056, 0.54, 4.2, 23], "600 K": [0.044, 0.43, 3.7, 22], "900 K": [0.036, 0.35, 3.2, 21]}, "conductivity_over_relaxation_time_by_axis_1e18_per_ohm_m_s": {"best conducting": {"300 K": [0.072, 0.69, 5.3, 30], "600 K": [0.057, 0.56, 4.7, 30], "900 K": [0.046, 0.46, 4.1, 28]}, "second": {"300 K": [0.071, 0.69, 5.3, 30], "600 K": [0.056, 0.55, 4.7, 29], "900 K": [0.046, 0.45, 4.1, 28]}, "third": {"300 K": [0.025, 0.24, 1.9, 7.5], "600 K": [0.02, 0.19, 1.6, 7.4], "900 K": [0.015, 0.15, 1.3, 6.9]}}, "fermi_level_below_the_valence_band_top_eV": {"300 K": [-0.06, 0.01, 0.13, 0.39], "600 K": [-0.18, -0.05, 0.1, 0.37], "900 K": [-0.33, -0.15, 0.05, 0.35]}, "conductivity_mass_in_electron_masses": {"300 K": [0.5, 0.52, 0.68, 1.2], "600 K": [0.64, 0.65, 0.77, 1.3], "900 K": [0.79, 0.8, 0.89, 1.3]}, "seebeck_mass_in_electron_masses": {"300 K": [0.49, 0.5, 0.57, 1.1], "600 K": [0.56, 0.57, 0.65, 1.1], "900 K": [0.67, 0.68, 0.74, 1.1]}, "highest_power_factor_over_relaxation_time_1e10_W_per_m_K2_s": {"300 K": 2.8, "600 K": 9.2, "900 K": 18}, "doping_at_that_power_factor_per_cm3": {"300 K": 3e+19, "600 K": 7e+20, "900 K": 6e+20}, "seebeck_coefficient_at_that_power_factor_microvolt_per_K": {"300 K": 138, "600 K": 75, "900 K": 109}, "with_a_coefficient_of_at_least_100_microvolt_per_K": {"highest_power_factor_over_relaxation_time_1e10_W_per_m_K2_s": {"600 K": 8.7}, "doping_at_that_power_factor_per_cm3": {"600 K": 3e+20}, "seebeck_coefficient_at_that_power_factor_microvolt_per_K": {"600 K": 101}}, "gap_of_these_bands_eV": 2.18}, "structure": {"cell": {"a": 7.793, "b": 13.497, "c": 7.841, "beta": 109.35}, "sites": [["Sr", "4i", 0.2371, 0, 0.7283], ["Sr", "8j", 0.246, 0.3304, 0.7295], ["Te", "2a", 0, 0, 0], ["Te", "4g", 0, 0.3351, 0], ["Se", "2d", 0, 0.5, 0.5], ["S", "4h", 0, 0.1668, 0.5]], "relaxed_in": "r²SCAN+rVV10", "starting_structure": "a calculated one from the Alexandria database"}, "ground_state": {"method": "r²SCAN+rVV10", "program": "dft", "energy_above_hull_meV_per_atom": 35, "magnetic_order": "none"}, "notes_on_the_results": {"notes": ["The bands are r²SCAN's, corrected by a fit to HSE06's own levels at 36 k-points. Near the edges the fit misses a point that is left out of it by about 2 meV, on average.", "The bands have a gap of 2.18 eV, against a gap of 1.84 eV in r²SCAN with spin–orbit coupling.", "Within 0.3 eV of their top, the valence bands have maxima at Γ (one valley) and at Γ (one valley, 0.29 eV lower).", "The highest power factor is sought among the dopings of 10¹⁷ to 10²¹ per cm³ that give the coefficient the carriers' own sign, and leave the Fermi level within 0.5 eV of the gap. At 600 K its coefficient is under 100 μV/K in size, so the carriers' own conduction of heat would leave a poor thermoelectric."]}, "run_times": {"this_property": ["r²SCAN single point, 2 runs (12 atoms): 10 s (3×3×3 k-mesh) and 18 s (96 k-points) on 4 vCPUs (AMD EPYC).", "r²SCAN single point with band energies, 3 runs (12 atoms, 3×3×3 k-mesh): from 11 s (bands at 53 k-points) to 17 s (bands at 80 k-points) on 16 vCPUs (AMD EPYC), summing to 44 s.", "r²SCAN single point with band energies (12 atoms, 3×3×3 k-mesh, bands at 15 k-points): 12 s on 4 vCPUs (AMD EPYC).", "r²SCAN+SOC single point with band energies, 9 runs (12 atoms, 3×3×3 k-mesh): from 9 s (bands at 4 k-points) to 63 s (bands at 98 k-points) on 16 vCPUs, summing to 5.3 min.", "Gaussian-process model of a hybrid's correction to the bands, 3 runs: 1 to 2 s each on 4 vCPUs (AMD EPYC), summing to 5 s.", "HSE06+SOC single point with band energies, 2 runs (12 atoms, 12 k-points, light settings): 1.8 min (bands at 18 k-points) and 2.0 min (bands at 12 k-points) on 32 vCPUs.", "BoltzTraP2, band interpolation and Boltzmann transport (12 atoms, 7 bands, 443 irreducible k-points): 5 s on 4 vCPUs (AMD EPYC).", "BoltzTraP2, band interpolation and search for valleys (12 atoms, 7 bands, 443 irreducible k-points): 3 s on 4 vCPUs (AMD EPYC).", "Together these used 3.7 vCPU-hours."]}}